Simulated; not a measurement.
{"formula": "SrGa2Te4", "space_group": "I422", "property": "effective masses", "method": {"name": "r²SCAN+rVV10 without spin–orbit coupling or phonons, as the bare bands' conductivity masses, averaged over each edge's carriers at 300 K", "program": "The DFT code and BoltzTraP2 26.3.1", "known_error": "In our tests against HSE06 with spin–orbit coupling, r²SCAN's mean masses were 8% off for the electrons of 12 semiconductors and 13% off for the holes of nine, which were mostly too light."}, "notes": ["A carrier's mass is the harmonic mean over directions.", "The distance to the next band is the least at one k-point, among the states within 0.1 eV of the edge.", "Spin–orbit coupling on its heavy atoms can change the masses markedly.", "Coordinates of k are in the reciprocal axes of the conventional cell.", "The remaining notes are on the crystal's structure and ground state.", "Without spin–orbit coupling, a narrow gap in r²SCAN+rVV10 of a compound of Sb, Te, Hg or Tl can be too wide as well as too narrow.", "With spin–orbit coupling a gap in r²SCAN+rVV10 is usually too narrow, so it needn't be nearer the real one than the gap without."], "caution": "The crystal's structure or ground state is in some doubt; see the notes after the results.", "values": {"electron_mass_mₑ": 0.22, "electron_masses_by_direction_mₑ": {"in the ab plane": 0.23, "along c": 0.21}, "electron_density_of_states_mass_mₑ": 0.22, "effective_density_of_conduction_states_at_300_K_per_cm3": 2.5e+18, "conduction_bottom_at": "zone-boundary point k = (1, 0, 0)", "distance_to_the_next_conduction_band_eV": 2.36, "hole_mass_mₑ": 0.4, "hole_masses_by_direction_mₑ": {"in the ab plane": 0.96, "along c": 0.19}, "hole_density_of_states_mass_mₑ": 0.66, "effective_density_of_valence_states_at_300_K_per_cm3": 1.3e+19, "valence_top_at": "Γ", "distance_to_the_next_valence_band_eV": 0.05}, "structure": {"cell": {"a": 8.256, "c": 6.685}, "sites": [["Sr", "2a", 0, 0, 0], ["Ga", "4c", 0, 0.5, 0], ["Te", "8j", 0.1747, 0.6747, 0.25]], "relaxed_in": "r²SCAN+rVV10", "starting_structure": "a calculated one from the Materials Project"}, "ground_state": {"method": "r²SCAN+rVV10", "program": "dft", "energy_above_hull_meV_per_atom": 11, "magnetic_order": "none"}, "notes_on_the_results": {"notes": ["The remaining notes are on the crystal's structure and ground state.", "The crystal lies 11 meV per atom above another structure of this formula, a measured one (COD 1536651) in space group Cccm."]}, "run_times": {"this_property": ["r²SCAN+rVV10 single point with band energies (7 atoms, 96 k-points, bands at 30 k-points): 13 s on 4 vCPUs (AMD EPYC).", "r²SCAN+rVV10 single point with band energies, 5 runs (7 atoms, 96 k-points): from 9 s (bands at 216 k-points) to 17 s (bands at 320 k-points) on 16 vCPUs (AMD EPYC), summing to 66 s.", "BoltzTraP2, band interpolation and Boltzmann transport (7 atoms, 4 bands, 555 irreducible k-points): 12 s on 4 vCPUs (Intel Xeon).", "Together these used 19 vCPU-minutes."]}}